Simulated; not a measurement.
{"formula": "SrMg2V2O8", "space_group": "I4_1cd", "property": "electronic permittivity and Born charges", "method": {"name": "HSE06 perturbation theory, with the ions held, on the structure from r²SCAN", "program": "dft", "known_error": "In our tests of HSE06 on 19 crystals without moments, the electronic permittivity was typically 2% from the measured one, and at worst 35% too low."}, "notes": ["The indices and the reflectance, at normal incidence, hold well below the gap and above the vibrations, and the polarisability is by Clausius and Mossotti's relation. A single permittivity is a mean over directions, and the single index and the reflectance follow from the mean electronic permittivity. The principal indices are listed lowest first, and the birefringence is their spread.", "Tensors have x along a and y in the plane of a and b, and a Born tensor is that of the atom at its site's listed position, with a row for each direction of the field. An element's sites are numbered in the structure's order.", "The structure's stability wasn't tested in HSE06.", "The remaining notes are on the crystal's structure and ground state.", "In our tests on thirteen oxides of pentavalent V, the gap in r²SCAN was from 13% narrower than the measured one to 30% wider, and more often wider."], "structure": {"cell": {"a": 12.23, "c": 8.446}, "sites": [["Sr", "8a", 0, 0, 0], ["Mg", "16b", 0.1662, 0.1688, 0.2825], ["V", "16b", 0.0807, 0.2604, 0.9129], ["O", "16b", 0.001, 0.1723, 0.3165], ["O", "16b", 0.0024, 0.3538, 0.5032], ["O", "16b", 0.157, 0.1821, 0.043], ["O", "16b", 0.16, 0.3305, 0.7763]], "relaxed_in": "r²SCAN", "starting_structure": "a calculated one from the Materials Cloud three-dimensional crystals database, as copied in the data set Massive Atomic Diversity"}, "values": {"electronic_permittivity": 3.43, "refractive_index": 1.85, "principal_refractive_indices": [1.827, 1.863, 1.863], "birefringence": 0.036, "reflectance_below_the_gap": 0.089, "electronic_polarisability_Å3_per_formula_unit": 16.9, "electronic_permittivity_tensor": [[3.47, 0, 0], [0, 3.47, 0], [0, 0, 3.34]], "born_charges_e": [{"site": "Sr", "mean": 2.71, "tensor": [[2.83, -0.11, 0], [0.22, 2.87, 0], [0, 0, 2.42]]}, {"site": "Mg", "mean": 2.5, "tensor": [[2.47, -0.04, 0.39], [-0.01, 2.48, -0.41], [0.06, -0.1, 2.53]]}, {"site": "V", "mean": 3.61, "tensor": [[3.77, -0.01, 0.02], [-0.03, 3.59, 0.25], [-0.05, 0, 3.48]]}, {"site": "O1", "mean": -1.8, "tensor": [[-2.04, 0.86, 0.53], [0.98, -1.95, -0.49], [0.65, -0.59, -1.41]]}, {"site": "O2", "mean": -1.9, "tensor": [[-2.06, -0.83, -0.53], [-0.99, -2.04, -0.63], [-0.66, -0.68, -1.6]]}, {"site": "O3", "mean": -1.88, "tensor": [[-1.86, 0.64, -0.98], [0.51, -1.69, 0.6], [-0.84, 0.7, -2.08]]}, {"site": "O4", "mean": -1.89, "tensor": [[-1.93, -0.58, 1.02], [-0.45, -1.59, 0.61], [0.85, 0.65, -2.14]]}]}, "ground_state": {"method": "r²SCAN", "program": "dft", "energy_above_hull_meV_per_atom": 0, "magnetic_order": "none"}, "run_times": {"this_property": ["HSE06 single point (52 atoms, 4 k-points): 41 s on 16 vCPUs (AMD EPYC).", "HSE06 DFPT permittivity and Born charges with their ground state (52 atoms, 4 k-points, further k-points of its own for the field's response): 2.2 min on 16 vCPUs (AMD EPYC).", "Together these used 46 vCPU-minutes."]}}